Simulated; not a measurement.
{"property": "hyperfine couplings of a paramagnetic defect, as ESR and ENDOR would see them", "host": "anatase TiO₂", "formula": "TiO2", "defect": "Al on a site of Ti next to a vacancy of O", "symbol": "Al_Ti–v_O", "charge": 2, "spin_S": "1/2", "method": "Every coupling is calculated by DFT, and not measured, in the plane-wave PAW program VASP 6.6.1 (a patched build), with the tensors as in Szász, Hornos, Marsman and Gali (Phys. Rev. B 88, 075202). Each is under its method's name: the screened hybrid HSE06; DD-PBE0, an unscreened hybrid with a share of 1/ε∞ = 0.166 of exact exchange (with ε∞ from r²SCAN in our DFT code); the meta-GGA r²SCAN; or the GGA PBEsol. With less exact exchange a trapped carrier tends to spread further. The cell has 162 sites, on r²SCAN's lattice from our DFT code, with the Γ point alone, a cutoff of 400 eV and the PAW files Al_GW, O and Ti_sv. The starting structure and the spin came from an earlier search over sites, shapes and spins, in r²SCAN and HSE06 in our DFT code. HSE06 relaxed it at that spin, aiming at forces under 0.05 eV/Å. Each method was then made self-consistent at that one structure and spin, from HSE06's orbitals. The contact term includes VASP's perturbative term for the core's polarisation at O and Ti, which VASP finds with a GGA's potential in every method. It leaves out the frozen core's polarisation at Al. The calculation is scalar-relativistic, with no spin–orbit coupling, and so has no g shift and no orbital term. It has no vibrations either. Nuclear spins, moments and abundances are from EasySpin's table, after Stone (IAEA INDC(NDS)-0658 and 0650).", "lab_check": "For nuclei other than transition-metal guests' own, the method passed its check against 73 measured couplings of 45 centres: HSE06's median error in a coupling's size was 7%, with 65 within 30%. DD-PBE0's was 7%, r²SCAN's 10% and PBEsol's 19%. HSE06's median error in 16 measured quadrupole couplings' sizes was 8%, and 58 of 71 centres had the point group of their source's model. Signs weren't checked, and many of the measured values were read from abstracts or from others' tables. Another 8 measured centres have no finished calculation.", "known_error": "In tests in HSE06 on a few centres, the largest coupling of the atom with the most spin changed by up to 7% in a cell twice as large (5 centres, in SiC, AlN, Si₃N₄ and HfO₂), by up to 3% with a higher cutoff and finer grids (9 centres), and by under 1% when relaxed further (10). In the first two of those tests, weaker couplings changed by up to 11% and 6%. All of those were at the Γ point. For five more centres in smaller cells of InGaZnO₄, In₂O₃ and ZnO, three of them at a mean-value point, the higher cutoff and finer grids changed none by over 4%. In narrower gaps the spin reaches further, and the errors are larger: for Se⁺ in Si, in PBEsol, 512 sites on a mesh changed the nearest Si's coupling by about 20%, and a weaker one by over a factor of two. Each PAW file was tested on a few small radicals or free ions, against all-electron X2C in PySCF in the same functional, with the coupling's operator by our own code. Each isotope below has VASP's error in a for the worst test with s-like spin, and for the worst with pure p or d spin, whose a comes from polarisation alone, where there was such a test. Those errors are percentages of the all-electron HSE06 value, and a positive one lies on the side away from zero. With p or d spin, much of r²SCAN's and PBEsol's difference from HSE06 in a is this error in the core's treatment, so b and the atoms' spins compare the functionals more fairly. The field gradients weren't tested in that way. Quadrupole couplings of B, Zn, Ga, Ge and In may be somewhat off. Searching 61 defects again, with three times the random moves, found a lower state at 7 of their 183 stable charges (4%).", "definitions": "Couplings are for H = S·A·I, with the state's whole spin S, and include the sign of the isotope's magnetic moment. The isotropic part a is the contact term. The axial part b is half of the dipolar principal value of largest size, so an axial tensor has a + 2b along its axis and a − b across it. At g = 2, 28.0 MHz splits a line by 1 mT. Vzz is the electric field gradient's principal value of largest size, and η is |Vxx − Vyy|/|Vzz|. In the methods other than HSE06, b and Vzz are from the principal values whose axes lie nearest to HSE06's. An atom's spin is the net spin, in electrons, of all the space that is nearer to it than to any other atom, so a vacancy's is shared among its neighbours. The parts by angular momentum are those within its PAW sphere, which misses much of a diffuse orbital and can take in some of a neighbour's. Places are in Å from the defect's middle. They and the axes are in the Cartesian frame of the primitive cell below. A small v is a vacancy.", "notes": ["The atom with the most spin lies 5.7 Å from the defect, so the defect's images in the next cells may have helped to set its place.", "The quadrupole coupling of Al may be somewhat too small, through its PAW file."], "structure_in_HSE06": {"in_words": "One Al lies 0.35 Å from a 6-fold site of Ti, with 5 O at 1.77 to 1.86 Å. A 3-fold site of O is empty, 2.28 Å from the Al. Of the host's other atoms, these have drawn apart: Ti–O from 1.93 to 3.14 Å.", "atoms_as_element_x_y_z_spin": ["Al -0.02 1.10 0.27 0.00", "O 0.01 -2.25 -1.22 0.00", "O 0.01 2.80 -0.24 0.00", "O -1.81 0.75 0.55 0.00", "O 0.02 0.86 2.11 0.00", "O 0.00 0.74 -1.56 0.00", "O 1.79 0.74 0.52 0.00", "Ti 0.00 -0.87 -2.37 0.00", "Ti 0.02 -3.25 0.26 0.00", "O 5.66 0.79 0.38 0.88"]}, "spin_on_all_atoms_by_element": {"HSE06": {"Al": 0.0, "O": 1.07, "Ti": -0.07}, "DD-PBE0": {"Al": 0.0, "O": 1.07, "Ti": -0.07}, "r²SCAN": {"Al": 0.0, "O": 1.07, "Ti": -0.07}, "PBEsol": {"Al": 0.0, "O": 1.07, "Ti": -0.07}}, "isotopes": {"²⁷Al": {"I": "5/2", "γ/2π_MHz/T": 11.103, "Q_barn": 0.1466, "natural_abundance_percent": 100.0, "tests_on_radicals": {"with s-like spin": {"all_electron_a_in_HSE06_MHz": 640, "VASP's_error_percent": {"HSE06": -1, "r²SCAN": -5, "PBEsol": 0}}, "with pure p spin": {"all_electron_a_in_HSE06_MHz": -118, "VASP's_error_percent": {"HSE06": 4, "r²SCAN": 11, "PBEsol": -4}}, "VASP's_error_in_b_in_HSE06_percent": 0}}, "¹⁷O": {"I": "5/2", "γ/2π_MHz/T": -5.774, "Q_barn": -0.0256, "natural_abundance_percent": 0.038, "tests_on_radicals": {"with s-like spin": {"all_electron_a_in_HSE06_MHz": -275, "VASP's_error_percent": {"HSE06": 3, "r²SCAN": 15, "PBEsol": 6}}, "with pure p spin": {"all_electron_a_in_HSE06_MHz": -58.8, "VASP's_error_percent": {"HSE06": 5, "r²SCAN": 69, "PBEsol": 19}}, "VASP's_error_in_b_in_HSE06_percent": 2}}, "⁴⁷Ti": {"I": "5/2", "γ/2π_MHz/T": -2.404, "Q_barn": 0.302, "natural_abundance_percent": 7.44, "tests_on_radicals": {"with pure d spin": {"all_electron_a_in_HSE06_MHz": 54.8, "VASP's_error_percent": {"HSE06": 21, "r²SCAN": -7}}, "with s-like spin": {"all_electron_a_in_HSE06_MHz": -40.1, "VASP's_error_percent": {"HSE06": -18, "r²SCAN": 28, "PBEsol": -20}}, "VASP's_error_in_b_in_HSE06_percent": 6}}}, "about_the_shells": "No symmetry was imposed on the runs. The approximate point group has those of the crystal's operations that keep the nearby atoms within 0.07 Å (0.2 Å in a flexible network, if its bonds match), and the main spins and their couplings within 15%, in HSE06 or on a mesh if one was run. Spins and tensors are averaged over it, since the supercell and its k-point often have less symmetry than the defect. Where they split like nuclei by more than that, the group found is too low. A shell is the nuclei of one element that lie about as far from the defect's middle and whose principal values match within about 5% of the largest, by symmetry or by chance. Its values are their mean, and its place, neighbours and axis are those of one of them. Only the defect's own atoms, those with the most spin and the most strongly coupled are given, and none that lies nearly as close to the defect's image in the next cell. The values are for one frozen structure, whose spin can be gathered on fewer atoms than ESR finds. A real centre that hops or tunnels between like distortions shows their average, and one on another of the host's sites may differ.", "approximate_point_group": "C1", "shells": [{"nucleus": "²⁷Al", "count": 1, "role": "the defect's own", "place_Å": "-0.02 1.10 0.27", "from_the_nearest_atom_with_the_most_spin_Å": 5.69, "neighbours": "5 O at 1.77 to 1.86 Å", "spin_on_each_atom": {"HSE06": 0.0, "DD-PBE0": 0.0, "r²SCAN": 0.0, "PBEsol": 0.0}, "isotropic_a_MHz": {"HSE06": -0.16, "DD-PBE0": -0.16, "r²SCAN": -0.19, "PBEsol": -0.26}, "axial_b_MHz": {"HSE06": 0.09, "DD-PBE0": 0.09, "r²SCAN": 0.08, "PBEsol": 0.08}, "principal_values_in_HSE06_MHz": [-0.25, -0.24, 0.01], "axis_of_b_in_HSE06": "0.99 0.02 -0.10", "quadrupole_coupling_eQVzz/h_MHz": {"HSE06": 7.33, "DD-PBE0": 7.29, "r²SCAN": 6.97, "PBEsol": 7.29}, "η_in_HSE06": 0.49}, {"nucleus": "¹⁷O", "count": 1, "role": "the one with the most spin in HSE06", "place_Å": "5.66 0.79 0.38", "neighbours": "3 Ti at 2.05 to 2.23 Å", "spin_on_each_atom": {"HSE06": 0.88, "DD-PBE0": 0.84, "r²SCAN": 0.813, "PBEsol": 0.669}, "spin_in_its_sphere_in_HSE06": {"s": 0.013, "p": 0.701}, "isotropic_a_MHz": {"HSE06": -49.8, "DD-PBE0": -41.9, "r²SCAN": -96.9, "PBEsol": -25.4}, "core's_part_of_a_in_HSE06_MHz": 111, "axial_b_MHz": {"HSE06": -129, "DD-PBE0": -123, "r²SCAN": -120, "PBEsol": -96.8}, "principal_values_in_HSE06_MHz": [-307, 79.0, 78.7], "axis_of_b_in_HSE06": "-0.01 1.00 -0.01", "quadrupole_coupling_eQVzz/h_MHz": {"HSE06": -14.3, "DD-PBE0": -13.6, "r²SCAN": -13.1, "PBEsol": -10.0}, "η_in_HSE06": 0.18}, {"nucleus": "¹⁷O", "count": 1, "place_Å": "7.51 2.65 -0.27", "from_the_nearest_atom_with_the_most_spin_Å": 2.7, "neighbours": "3 Ti at 1.90 to 2.03 Å", "spin_on_each_atom": {"HSE06": 0.043, "DD-PBE0": 0.051, "r²SCAN": 0.056, "PBEsol": 0.075}, "spin_in_its_sphere_in_HSE06": {"s": 0.001, "p": 0.038}, "isotropic_a_MHz": {"HSE06": -9.51, "DD-PBE0": -8.9, "r²SCAN": -12.2, "PBEsol": -7.24}, "core's_part_of_a_in_HSE06_MHz": 6.28, "axial_b_MHz": {"HSE06": -7.46, "DD-PBE0": -8.63, "r²SCAN": -9.41, "PBEsol": -11.6}, "principal_values_in_HSE06_MHz": [-24.4, -2.11, -1.99], "axis_of_b_in_HSE06": "0.90 0.37 -0.23", "quadrupole_coupling_eQVzz/h_MHz": {"HSE06": -1.08, "DD-PBE0": -1.03, "r²SCAN": -0.96, "PBEsol": -1.11}, "η_in_HSE06": 0.97}, {"nucleus": "¹⁷O", "count": 1, "place_Å": "7.50 -1.09 -0.28", "from_the_nearest_atom_with_the_most_spin_Å": 2.71, "neighbours": "3 Ti at 1.93 to 1.99 Å", "spin_on_each_atom": {"HSE06": 0.038, "DD-PBE0": 0.045, "r²SCAN": 0.05, "PBEsol": 0.065}, "spin_in_its_sphere_in_HSE06": {"s": 0.001, "p": 0.034}, "isotropic_a_MHz": {"HSE06": -9.04, "DD-PBE0": -8.41, "r²SCAN": -11.3, "PBEsol": -6.76}, "core's_part_of_a_in_HSE06_MHz": 5.57, "axial_b_MHz": {"HSE06": -6.69, "DD-PBE0": -7.69, "r²SCAN": -8.4, "PBEsol": -10.2}, "principal_values_in_HSE06_MHz": [-22.4, -2.43, -2.26], "axis_of_b_in_HSE06": "0.88 -0.40 -0.24", "quadrupole_coupling_eQVzz/h_MHz": {"HSE06": -1.19, "DD-PBE0": -1.13, "r²SCAN": -1.04, "PBEsol": -1.11}, "η_in_HSE06": 0.76}, {"nucleus": "¹⁷O", "count": 1, "place_Å": "3.80 2.66 -0.26", "from_the_nearest_atom_with_the_most_spin_Å": 2.71, "neighbours": "3 Ti at 1.93 to 2.00 Å", "spin_on_each_atom": {"HSE06": 0.035, "DD-PBE0": 0.042, "r²SCAN": 0.047, "PBEsol": 0.063}, "spin_in_its_sphere_in_HSE06": {"s": 0.001, "p": 0.032}, "isotropic_a_MHz": {"HSE06": -8.45, "DD-PBE0": -7.89, "r²SCAN": -10.7, "PBEsol": -6.45}, "core's_part_of_a_in_HSE06_MHz": 5.23, "axial_b_MHz": {"HSE06": -6.32, "DD-PBE0": -7.31, "r²SCAN": -8.05, "PBEsol": -9.94}, "principal_values_in_HSE06_MHz": [-21.1, -2.2, -2.05], "axis_of_b_in_HSE06": "0.88 -0.42 0.23", "quadrupole_coupling_eQVzz/h_MHz": {"HSE06": -1.16, "DD-PBE0": -1.09, "r²SCAN": -0.98, "PBEsol": -1.05}, "η_in_HSE06": 0.8}, {"nucleus": "¹⁷O", "count": 1, "place_Å": "3.80 -1.10 -0.27", "from_the_nearest_atom_with_the_most_spin_Å": 2.73, "neighbours": "3 Ti at 1.92 to 2.00 Å", "spin_on_each_atom": {"HSE06": 0.033, "DD-PBE0": 0.039, "r²SCAN": 0.044, "PBEsol": 0.058}, "spin_in_its_sphere_in_HSE06": {"s": 0.001, "p": 0.03}, "isotropic_a_MHz": {"HSE06": -7.86, "DD-PBE0": -7.37, "r²SCAN": -9.92, "PBEsol": -6.06}, "core's_part_of_a_in_HSE06_MHz": 4.84, "axial_b_MHz": {"HSE06": -5.88, "DD-PBE0": -6.77, "r²SCAN": -7.44, "PBEsol": -9.04}, "principal_values_in_HSE06_MHz": [-19.6, -2.06, -1.91], "axis_of_b_in_HSE06": "0.87 0.42 0.25", "quadrupole_coupling_eQVzz/h_MHz": {"HSE06": -1.14, "DD-PBE0": -1.06, "r²SCAN": -0.94, "PBEsol": -0.94}, "η_in_HSE06": 0.89}, {"nucleus": "⁴⁷Ti", "count": 1, "place_Å": "7.69 0.79 0.08", "from_the_nearest_atom_with_the_most_spin_Å": 2.05, "neighbours": "6 O at 1.86 to 2.05 Å", "spin_on_each_atom": {"HSE06": -0.026, "DD-PBE0": -0.027, "r²SCAN": -0.028, "PBEsol": -0.025}, "spin_in_its_sphere_in_HSE06": {"s": -0.001, "p": -0.003, "d": -0.026}, "isotropic_a_MHz": {"HSE06": 3.49, "DD-PBE0": 3.17, "r²SCAN": 5.32, "PBEsol": 2.72}, "core's_part_of_a_in_HSE06_MHz": -1.38, "axial_b_MHz": {"HSE06": -0.22, "DD-PBE0": -0.21, "r²SCAN": -0.25, "PBEsol": -0.15}, "principal_values_in_HSE06_MHz": [3.75, 3.66, 3.05], "axis_of_b_in_HSE06": "-0.09 0.01 1.00", "quadrupole_coupling_eQVzz/h_MHz": {"HSE06": 18.4, "DD-PBE0": 17.8, "r²SCAN": 17.4, "PBEsol": 16.0}, "η_in_HSE06": 0.53}, {"nucleus": "⁴⁷Ti", "count": 1, "place_Å": "3.57 0.77 0.11", "from_the_nearest_atom_with_the_most_spin_Å": 2.11, "neighbours": "6 O at 1.82 to 2.11 Å", "spin_on_each_atom": {"HSE06": -0.02, "DD-PBE0": -0.02, "r²SCAN": -0.021, "PBEsol": -0.018}, "spin_in_its_sphere_in_HSE06": {"s": -0.001, "p": -0.003, "d": -0.019}, "isotropic_a_MHz": {"HSE06": 2.74, "DD-PBE0": 2.5, "r²SCAN": 3.99, "PBEsol": 2.2}, "core's_part_of_a_in_HSE06_MHz": -0.98, "axial_b_MHz": {"HSE06": -0.17, "DD-PBE0": -0.16, "r²SCAN": -0.2, "PBEsol": -0.1}, "principal_values_in_HSE06_MHz": [2.95, 2.86, 2.4], "axis_of_b_in_HSE06": "0.13 0.01 0.99", "quadrupole_coupling_eQVzz/h_MHz": {"HSE06": 20.0, "DD-PBE0": 19.4, "r²SCAN": 19.1, "PBEsol": 17.7}, "η_in_HSE06": 0.44}], "agreement_between_methods": {"about": "Each is against HSE06. The overlap is 1 − Σ|s − s′|/Σ(|s| + |s′|) over all atoms, and is 1 where their spins are the same. The counts and the mean are over the shells above that have a principal value of 5 MHz or more in HSE06, and the mean is of the changes' sizes, in the principal value whose axis lies nearest to that of HSE06's largest.", "DD-PBE0": {"overlap_of_the_atoms'_spins": 0.96, "shells_with_the_same_sign_of_a": "5 of 5", "same_strongest_shell": true, "mean_change_in_the_largest_principal_value_percent": 6}, "r²SCAN": {"overlap_of_the_atoms'_spins": 0.93, "shells_with_the_same_sign_of_a": "5 of 5", "same_strongest_shell": true, "mean_change_in_the_largest_principal_value_percent": 23}, "PBEsol": {"overlap_of_the_atoms'_spins": 0.81, "shells_with_the_same_sign_of_a": "5 of 5", "same_strongest_shell": true, "mean_change_in_the_largest_principal_value_percent": 24}}, "host_crystal": {"space_group": "I4_1/amd", "primitive_cell_Å": ["-3.7775 0.0000 0.0000", "0.0000 -3.7775 0.0000", "1.8888 1.8888 4.7904"], "supercell_matrix": [[2, -1, 2], [1, -2, -2], [4, 1, 1]], "nearest_image_Å": 12.8}, "run_times": ["a rough start in PBEsol or PBEsol+U, an HSE06 relaxation, and the couplings in HSE06 and then in the three other methods, in VASP (161 atoms): 8,900 s on 16 vCPUs (Intel Xeon)."]}